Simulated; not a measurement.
{"formula": "In2NpF4", "space_group": "P-1", "property": "band gap", "method": {"name": "HSE06, without phonons or spin–orbit coupling", "program": "dft", "known_error": "In our tests HSE06 left no gap in two magnets that are measured to have one of about 1 eV or more."}, "notes": ["The calculation keeps the crystal's symmetry, so it could miss a gap that needs orbitals or charges to order, or atoms to pair.", "The remaining notes are on the crystal's structure and ground state.", "A partly filled 5f shell has several states in r²SCAN, and a calculation can end in one that is up to 0.1 eV per atom above the lowest, with another gap and another ranking of the magnetic orders. In our tests, r²SCAN's volumes for metals with moments on uranium, plutonium or americium ran from 6% too small to 15% too large. An order of the 5f electrons can distort a crystal far more here than it really does: in our tests it strained a cubic one by 3.5%.", "The ground state's moments on neptunium are the spins alone, without the orbital moments that spin–orbit coupling brings. The real moments on neptunium, and their order, may be quite different, and in many such metals they vanish.", "DFT can miss strong correlation in the 5f bands of neptunium, so the real states at the Fermi level may be quite different.", "Without a U, r²SCAN+rVV10 can turn an insulating oxide or halide with moments into a metal.", "r²SCAN+rVV10 can give a metal moments that are too large, or that the real one lacks, and can choose the wrong order."], "caution": "The crystal's structure or ground state is in some doubt; see the notes after the results.", "structure": {"cell": {"a": 4.544, "b": 8.739, "c": 9.376, "alpha": 106.33, "beta": 102.16, "gamma": 91.26}, "sites": [["In", "2i", 0.245, 0.1133, 0.484], ["In", "2i", 0.2501, 0.6322, 0.5055], ["Np", "1a", 0, 0, 0], ["Np", "1c", 0, 0.5, 0], ["F", "1d", 0.5, 0, 0], ["F", "1e", 0.5, 0.5, 0], ["F", "2i", 0.0338, 0.2723, 0.0757], ["F", "2i", 0.1293, 0.977, 0.2364], ["F", "2i", 0.136, 0.6089, 0.2559]], "relaxed_in": "r²SCAN+rVV10", "starting_structure": "a calculated one from the Alexandria database"}, "values": {"band_gap_eV": 0.0}, "ground_state": {"method": "r²SCAN+rVV10", "program": "dft", "energy_above_hull_meV_per_atom": 279, "band_gap_eV": 0.0, "band_gap_with_spin_orbit_eV": 0.0, "magnetic_order": "ferrimagnetic", "kind_of_order_is_decided_in_this_method": false}, "notes_on_the_results": {"notes": ["Neither spin has a gap at the Fermi level in HSE06.", "The remaining notes are on the crystal's structure and ground state.", "The crystal's relaxation began in space group I4/mmm with 7 atoms in the primitive cell, and didn't keep that symmetry.", "The magnetic order is undecided, since the states that were compared may fill their orbitals differently. Its opposed Np moments are equal, as in an antiferromagnet, and it counts as ferrimagnetic only because no symmetry relates their sites.", "Against the structure on which the magnetic orders were first compared, the lowest one's relaxation strains the crystal by up to 7.5% and shifts atoms by up to 0.76 Å."]}, "run_times": {"this_property": ["HSE06 single point with band energies (14 atoms, 54 k-points, bands at 14 k-points, spin-polarised): 51 min on 32 vCPUs (Intel Xeon).", "PBEsol+U single point, 3 runs (14 atoms, 12 k-points, spin-polarised): 55 s to 2.2 min each on 4 vCPUs (Intel Xeon), summing to 4.3 min.", "PBEsol+U search for the lowest filling of the orbitals (14 atoms, 12 k-points, spin-polarised, light settings): 4.4 min on 4 vCPUs (Intel Xeon).", "HSE06 single point with band energies, with its SCF unconverged, 2 runs (14 atoms, 54 k-points, bands at 14 k-points, spin-polarised): 3.4 to 6.7 min each on 32 vCPUs (Intel Xeon).", "Together these used 33 vCPU-hours."]}}